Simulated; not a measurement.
{"fragment": "Rh(CH2CHCH2)(CO)2", "formula": "RhC5H5O2", "covered_by": "H*, 12 in the cell, or 11.2 a nm²", "face": "Rh(211)", "about": "Part of a network of reactions for the thermal atomic layer deposition of Rh on itself. The slab was cut from the crystal at rev-vdW-DF2's lattice (a = 3.811 Å), and is 8.4 Å thick, with its lowest 50% of atoms held. It has (111) terraces three atoms wide, between (100) steps. In rev-vdW-DF2's tests of this slab with Cl, CO and an adatom, a finer k-mesh than the energies' moved an energy of adsorption by up to 0.02 eV (1.3%), a wider cell (where the site was the same) by 0.006 eV (0.4%), and more held layers by 0.03 eV (1.7%), where the percentages are of those energies' mean size. The clean slab has no moment in rev-vdW-DF2, but r²SCAN+rVV10 has a magnetic state that is 2 meV an atom lower, which isn't used.", "method": "Plane-wave PAW DFT in our DFT code. rev-vdW-DF2 made the structures and vibrations, from starts that learned potentials proposed, and r²SCAN+rVV10, optB88-vdW and RPBE are single points on those structures. optB88-vdW is close kin to rev-vdW-DF2, so their agreement shows little. RPBE has no dispersion, so it binds large fragments too weakly, to the slab and to each other. A star marks what is adsorbed. Energies are electronic, with no zero-point energy unless they say so. PET-MAD ran with D3 dispersion. The slab is Rh72, with its lowest 36 atoms held, in a cell of 1.07 nm² by 25 Å, with a dipole correction. Its k-mesh is 2×2 shifted for structures and 3×3 for energies, which are extrapolated from a Gaussian smearing of 0.2 eV. Each energy had a search for lower electronic states. rev-vdW-DF2's also tested for a magnet, and the other methods have spin only where it found one. In a bond or a structure the slab's atoms are marked (s) and the layer's (l), and z is from the slab's highest atom under the layer alone. Atoms count as bonded within 1.22 times the sum of their covalent radii plus 0.1 Å, and hollows of different stacking aren't told apart. Wavenumbers are with the slab held still, so by the reduced mass the stretch of a bond to one of its atoms is too low, by up to about half where that atom is much the lighter. The layer is held still too, so the stretch of a heavy atom's bond to one of its light atoms can be several times too low. The layer's copies are spectators, and whatever the equation names is added to them. Every structure has that same count, which stay whole on the slab but are arranged anew, and its energy is taken against the layer alone, as its own search arranged it, which needn't be the lowest way. What is added can squeeze the spectators into the rest of a small cell, which can cost more than on a wide face at this coverage. Only a metal atom that is added, bare or in a complex, may bond to spectators, and not if one of its ligands is their like. Any other bond to one counts as another species, and so as another step. Whether such a layer would form, or last at a process's temperature, isn't tested here.", "the_layer_alone_in_rev-vdW-DF2": {"copies_by_their_bonds": {"H to 2 Rh": 7, "H to 3 Rh": 5}}, "known_errors": ["Against 9 binding energies of H, O and small molecules on Ru, Rh and Ir, derived from measurements, the mean absolute error was 0.33 eV (29% of the mean size) in rev-vdW-DF2, 0.49 (43%) in r²SCAN+rVV10, 0.33 (29%) in optB88-vdW and 0.29 (25%) in RPBE. In rev-vdW-DF2, all of them were too strong. RPBE's error is mostly that of NH₃ and two alkanes, which it binds too weakly or not at all. In rev-vdW-DF2, 7 differences between them of over 0.2 eV (0.61 on average) were 25% off, and 100% had the right sign. So rev-vdW-DF2 missed our pass mark (0.2 eV and 25%, with differences under 50% off and 85% right in sign). Trends between faces are barely tested. No measured case had a halogen, a precursor or a large ligand, or was on Mo or a compound.", "In all 26 whole reactions that were checked against tabulated enthalpies (of metal halides, carbonyls and RuO₄), all four methods put the way from the gaseous precursor to the film too far uphill, by a mean 1.6 to 1.9 eV a molecule (47% to 57% of the mean size). Their spread doesn't show this error, and how it's shared among the steps is unknown.", "That check is of clean faces. Among spectators only two values were checked, water's binding among O on Ru and CO's barrier to burning among O on Rh (with 0.44 of a layer, against the measured 0.5), and the mean absolute error was 0.18 eV (20% of the mean size) in rev-vdW-DF2, 0.33 (37%) in r²SCAN+rVV10, 0.18 (21%) in optB88-vdW and 0.27 (30%) in RPBE. These are too few for a pass.", "A lower arrangement may exist. A fragment that is no step's reactant has seldom had such a start.", "Of 161 random states and tops on covered faces, a search twice as long from another seed found one lower by over 0.1 eV for 29 (18%), by 1.12 eV at most, and only a higher one for 25. It found one for 1 of the 2 that had none.", "In 14 random cases with no spin in the narrower cells, VASP's r²SCAN+rVV10 gave the saddles' heights over their two ends within 0.008 eV of this program's on average (1.0% of their mean size), and 0.04 eV at worst."], "search": "The learned potential PET-MAD relaxed 56 starts, and then 64 changes to the lowest. The starts brought the free molecule down onto the layer or into a hole in it, or took its poses from the clean face, so a lower form may lie behind a barrier. Some were set aside, as it broke up (1 start). Another learned potential relaxed the lowest again. DFT relaxed 5 of the proposed structures.", "reaction": "Rh(CH2CHCH2)(CO)2(g) → Rh(CH2CHCH2)(CO)2*", "its_energy_eV": {"covered": {"rev-vdW-DF2": -3.34, "r²SCAN+rVV10": -3.95, "optB88-vdW": -3.12, "RPBE": -1.12, "range": "2.83 eV, 98% of their mean size (0.83 eV without RPBE)", "signs": "agree"}, "clean": {"rev-vdW-DF2": -4.3, "r²SCAN+rVV10": -4.9, "optB88-vdW": -4.17, "RPBE": -2.3}}, "rise_from_the_clean_face_eV": {"rev-vdW-DF2": 0.96, "r²SCAN+rVV10": 0.95, "optB88-vdW": 1.05, "RPBE": 1.18, "range": "0.23 eV, 22% of their mean size (0.10 eV without RPBE)", "signs": "agree"}, "entrance": "PET-MAD pressed the molecule through the layer onto the slab and lifted it off in several ways, and DFT relaxed only the highest point of the lowest one or two, with the height of its centre held and springs that keep its bonds from stretching far, which can raise it. A point whose layer then moved by over 0.8 Å is passed over, so the easiest way in may be lower. It lay 3.5 Å from the slab, and at -0.54 eV against the free molecule in rev-vdW-DF2. So no clear barrier over the gas was seen, but the potential may hide one further in.", "in_rev-vdW-DF2": {"bonded": "Rh to 5 Rh; C to 2 Rh; H to 1 Rh; C to 1 Rh (×2)", "bonded_on_the_clean_face": "Rh to 5 Rh; C to 2 Rh; H to 1 Rh; C to 1 Rh (×3)", "bonds_to_the_slab_Å": {"Rh1–Rh(s)": [2.69, 2.7, 2.71, 2.75, 2.76], "C2–Rh(s)": [2.11, 2.52], "H4–Rh(s)": [1.99], "C10–Rh(s)": [2.03], "C12–Rh(s)": [1.99]}, "own_bonds_Å": {"Rh1–C5": 2.27, "C2–C5": 1.46, "Rh1–C7": 2.2, "C5–C7": 1.41, "Rh1–C10": 2.0, "C10–O11": 1.18, "Rh1–C12": 2.02, "C12–O13": 1.18}, "bader_charge_e": -0.24, "bader_charges_e": {"Rh1": 0.31, "C2": -0.15, "C5": -0.06, "C7": -0.07, "C10": 0.82, "O11": -1.09, "C12": 0.84, "O13": -1.09}, "work_function_eV": {"the_layer_alone": 5.63, "with_it": 5.2}, "wavenumbers_cm-1": "48 65 82 114 128 148 168 179 209 216 329 347 368 372 393 407 410 417 440 484 625 783 901 938 950 974 1080 1153 1216 1305 1403 1481 1781 1815 2559 2979 3042 3045 3135", "to_the_nearest_spectators_Å": ["H4–H(l) 2.18", "C12–H(l) 2.70", "H4–H(l) 2.70"], "structure_Å": "Rh1 0.00 0.00 0.92; C2 0.74 -2.79 1.84; H3 -0.08 -3.16 2.47; H4 1.57 -3.55 1.89; C5 1.22 -1.45 2.16; H6 2.26 -1.21 1.90; C7 0.51 -0.55 2.99; H8 1.04 0.28 3.46; H9 -0.39 -0.89 3.50; C10 0.76 1.80 1.35; O11 0.86 2.53 2.26; C12 -1.86 0.19 1.68; O13 -2.36 0.65 2.64; Rh(s) -1.03 0.91 -1.48; Rh(s) 1.02 -0.79 -1.51; Rh(s) 1.35 1.76 -0.60; Rh(s) -2.45 -0.75 0.03; Rh(s) -0.30 -2.52 0.02; Rh(s) 1.78 -4.20 0.02; H(l) 3.21 -4.64 0.95; H(l) -3.20 1.99 0.17; H(l) 0.64 -5.62 0.43"}, "notes": ["Rh(CH2CHCH2)(CO)2* is bound differently on the clean face (Rh to 5 Rh; C to 2 Rh; H to 1 Rh; C to 1 Rh (×3)), so the two faces' values are of unlike states."], "run_times": ["a search for a fragment's layers with the learned potential PET-MAD (97 atoms): 1,829 s on 16 vCPUs (AMD EPYC).", "anneals by molecular dynamics, and relaxations with a learned potential, and not DFT (84 atoms): 124 s on one shared H100.", "relaxations with a learned potential, and not DFT, 2 runs (84 to 97 atoms): 1 to 3 s each on one shared H100.", "rev-vdW-DF2 relaxation of a slab in our DFT code, 9 runs (84 to 97 atoms): 59 to 913 s each on 16 vCPUs (AMD EPYC, Intel Xeon).", "rev-vdW-DF2 single point on a slab in our DFT code, with a search for lower electronic states, 7 runs (84 to 97 atoms): 26 to 952 s each on 16 vCPUs (AMD EPYC, Intel Xeon).", "a search for a fragment's poses with the learned potential PET-MAD (85 atoms): 1,250 s on 16 vCPUs (AMD EPYC).", "a search for a fragment's poses among spectators with the learned potential PET-MAD (97 atoms): 1,970 s on 16 vCPUs (Intel Xeon).", "r²SCAN+rVV10 single point on a slab in our DFT code, with a search for lower electronic states, 4 runs (84 to 97 atoms): 158 to 444 s each on 16 vCPUs (AMD EPYC, Intel Xeon).", "optB88-vdW single point on a slab in our DFT code, with a search for lower electronic states, 4 runs (84 to 97 atoms): 55 to 120 s each on 16 vCPUs (AMD EPYC, Intel Xeon).", "RPBE single point on a slab in our DFT code, with a search for lower electronic states, 4 runs (84 to 97 atoms): 61 to 79 s each on 16 vCPUs (AMD EPYC, Intel Xeon).", "rev-vdW-DF2 force constants of an adsorbate by finite differences in our DFT code, 3 runs (97 atoms): 522 to 1,426 s each on 16 vCPUs (AMD EPYC, Intel Xeon).", "rev-vdW-DF2 relaxation with a molecule's height held in our DFT code, with the learned potential PET-MAD choosing the steps, 2 runs (97 atoms): 222 to 533 s each on 16 vCPUs (AMD EPYC)."]}